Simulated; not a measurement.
{"formula": "C3H4N6O2", "space_group": "P2_1/c", "property": "relaxed structure and formation energy", "method": {"name": "r²SCAN+rVV10", "program": "dft", "known_error": "On molecular and organic crystals with hydrogen in our tests, none with a Hubbard U, it put 14 formation energies 0.1 eV per atom below their measured enthalpies, and made volumes 5% too small, on average. Its competing phases and elements may have used any of our builds. Put on one zero, their energies agreed within 0.13 meV per atom in nine of ten, but about one magnetic run in fifty ended in another state."}, "notes": ["The hull is built from a list of measured and predicted phases of these elements, in the same method. Most of those were relaxed by a learned potential and then loosely by DFT, which in a few left the potential's cell as it was.", "The formation energy leaves out zero-point energy, which matters with so much hydrogen.", "The cohesive energy is relative to free atoms, and not to free molecules.", "An organic compound can lie far above the hull and still keep, since its bonds change only over high barriers.", "The groups are judged by their atoms' distances, and leave out bonds to metals.", "A label such as C1 counts that element's sites, in the structure's order.", "The formation energy is relative to graphite, H₂ molecules, O₂ molecules and N₂ molecules.", "Our list of phases has no other structure of this formula, so none was compared.", "In a crystal of molecules, the gap in r²SCAN+rVV10 was typically 35 to 45% narrower than by G₀W₀ in our tests."], "structure": {"cell": {"a": 6.085, "b": 8.734, "c": 10.895, "beta": 98.51}, "sites": [["C", "4e", 0.0111, 0.1671, 0.4254], ["C", "4e", 0.3103, 0.6826, 0.5754], ["C", "4e", 0.3586, 0.687, 0.1728], ["H", "4e", 0.3182, 0.5697, 0.6177], ["H", "4e", 0.4193, 0.6881, 0.5048], ["H", "4e", 0.4193, 0.7299, 0.2652], ["H", "4e", 0.4757, 0.6036, 0.1453], ["O", "4e", 0.076, 0.575, 0.7857], ["O", "4e", 0.2606, 0.0514, 0.8169], ["N", "4e", 0.0818, 0.717, 0.5217], ["N", "4e", 0.0662, 0.1611, 0.0695], ["N", "4e", 0.1061, 0.013, 0.7376], ["N", "4e", 0.1393, 0.6126, 0.1705], ["N", "4e", 0.2154, 0.1441, 0.4809], ["N", "4e", 0.2428, 0.2555, 0.5704]], "relaxed_in": "r²SCAN+rVV10", "before_relaxation": {"source": "a measured one from the Crystallography Open Database", "space_group": "P2_1/c", "cell": {"a": 6.208, "b": 8.683, "c": 11.651, "beta": 102.31}, "sites": [["C", "4e", 0.0169, 0.1595, 0.4213], ["C", "4e", 0.2963, 0.7031, 0.573], ["C", "4e", 0.3545, 0.6815, 0.1744], ["H", "4e", 0.3148, 0.5978, 0.6013], ["H", "4e", 0.3862, 0.7193, 0.5154], ["H", "4e", 0.4115, 0.7332, 0.2485], ["H", "4e", 0.4615, 0.6065, 0.1602], ["O", "4e", 0.0766, 0.5641, 0.7745], ["O", "4e", 0.2605, 0.0374, 0.8217], ["N", "4e", 0.0689, 0.7372, 0.5248], ["N", "4e", 0.0852, 0.1827, 0.0691], ["N", "4e", 0.1047, 0.0073, 0.7459], ["N", "4e", 0.1369, 0.6081, 0.1733], ["N", "4e", 0.2277, 0.1345, 0.4736], ["N", "4e", 0.2596, 0.2336, 0.5633]]}}, "values": {"formation_energy_eV_per_atom": 0.083, "energy_above_hull_meV_per_atom": 554, "cohesive_energy_eV_per_atom": 4.38, "band_gap_eV": 3.6, "gap_is_direct": true, "least_direct_gap_eV": 3.6, "density_g_per_cm3": 1.81, "volume_Å3_per_atom": 9.54, "magnetic_order": "none", "covalent_groups_of_non_metals_per_formula_unit": {"C3H4N6O2": 1}, "dimensions_of_bonding": 0, "is_polar": false, "nearest_neighbours_Å": {"C–H": 1.09, "O–N": 1.23, "N–N": 1.3, "C–N": 1.32}, "neighbours": {"C1": "3 N (1 at 1.32, 1 at 1.33 and 1 at 1.37 Å)", "C2 and C3": "2 H at 1.09 Å (110° apart), 1 N at 1.46 to 1.48 Å and 1 C at 1.55 Å (N–C–C 101 to 103°)", "H1, H2, H3 and H4": "1 C at 1.09 Å", "O1 and O2": "1 N at 1.23 Å", "N1 and N4": "2 C at 1.33 to 1.48 Å and 1 N at 1.33 to 1.35 Å", "N2 and N6": "2 N at 1.30 to 1.37 Å (106 to 112° apart)", "N3": "2 O at 1.23 Å (127° apart) and 1 N at 1.35 Å", "N5": "1 C at 1.32 Å and 1 N at 1.37 Å (C–N–N 103°)"}, "lowest_mixture_of_other_formulas": [{"formula": "N2", "space_group": "P4_2/mnm", "share_of_atoms": 0.333, "formation_energy_eV_per_atom": -0.047, "structure_is_from": "the Materials Project"}, {"formula": "NH4HCO3", "space_group": "Pccn", "share_of_atoms": 0.333, "formation_energy_eV_per_atom": -0.965, "structure_is_from": "the Materials Project"}, {"formula": "NH4CH2O2N", "space_group": "Ibam", "share_of_atoms": 0.183, "formation_energy_eV_per_atom": -0.731, "structure_is_from": "the Materials Project"}, {"formula": "C", "share_of_atoms": 0.15}], "energy_above_that_mixture_meV_per_atom": 554}, "measured": ["Measured at 295 K: a = 6.208 Å, b = 8.683 Å, c = 11.651 Å and β = 102.31° (Journal of Organic Chemistry, 2006; COD 4021471). The relaxed volume is 6.7% smaller. In the measured cell, the relaxed fractional coordinates put every atom but H within 0.24 Å of its measured place, and every H within 0.38 Å. A measured place of H is often rough, above all where it was found with X-rays, which hardly see H and put it too near the atom that it is bonded to. One N atom's nearest N in the measured crystal lies at 1.34 Å, and in the relaxed one those two lie 1.37 Å apart. One N atom's 2 nearest O in the measured crystal lie at a mean of 1.20 Å, and in the relaxed one the same atoms lie at a mean of 1.23 Å. Either the calculation or the measurement may be at fault, since published coordinates are often much less sure than the cell.", "Measured: volume 10.23 Å³/atom (295 K, diffraction)."], "notes_on_the_results": {"notes": ["DFT reaches this structure both by itself and after a learned potential has taken the relaxation's first steps. No distortion of lower symmetry was looked for, except any that an order of spins or orbitals brings, so the crystal may be unstable against one.", "Its volume ends 7% smaller and its cell's c ends 6% shorter than in the measured structure from which it began. The calculation leaves out thermal and zero-point expansion.", "The strongest bonds, judged by their lengths, form separate C₃H₄O₂N₆ groups, and the shortest contact between those is H–N at 2.37 Å. Between atoms other than H it is N–N at 2.91 Å.", "The relaxed crystal is itself among the listed phases, and the Materials Project or the COD lists a sample in its space group.", "No moments survive from a start with parallel spins.", "The band gap is direct, at a point near k = (0, 0.39, 0). The conduction bands are as low at Γ, to within 0.01 eV. Here k is in the reciprocal axes of the conventional cell."]}, "run_times": {"relaxation_and_ground_state": ["The learned potential PET-MAD, first guess at the structure, which DFT may not use (60 atoms): 27 s on 4 vCPUs (Intel Xeon).", "r²SCAN+rVV10 single point, 2 runs (60 atoms, 16 k-points, spin-polarised): 14 to 25 s each on 16 vCPUs (Intel Xeon).", "r²SCAN+rVV10 relaxation, 5 runs (60 atoms): from 17 s (24 k-points, 2 steps) to 55 s (16 k-points, 18 steps) on 16 vCPUs (Intel Xeon), summing to 3.0 min.", "r²SCAN+rVV10 single point with band energies, 3 runs (60 atoms, 24 k-points): from 6 s (bands at 9 k-points) to 18 s (bands at 21 k-points) on 16 vCPUs, summing to 41 s.", "Together these used 72 vCPU-minutes."]}}